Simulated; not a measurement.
{"property": "formation energy and charge levels of a defect in a 2D semiconductor or insulator", "host": "monolayer PtSe₂ (1T)", "formula": "PtSe2", "defect": "the atoms of O₂ on a site of Se", "symbol": "O₂_Se", "series": ["Groups on a site of Se, in monolayer PtSe₂, with what is put in changing", "Monolayers with O₂ on the site of an anion, with the host changing"], "method": "Plane-wave PAW DFT in our DFT code, on a free-standing monolayer that repeats only in its plane, with no symmetry and no vibrations. r²SCAN+rVV10 made 112 rough relaxations in a cell of 36 sites at one k-point, from different sites, remade bonds, random moves and net spins, and from the lowest neutral shapes among 120 relaxations in the learned potential PET-MAD and in another. r²SCAN+rVV10 relaxed the lowest few at each charge in the main cell of 75 sites at Γ, and HSE06, which has no dispersion here, relaxed the lowest few of those, and each charge's shape at the next. r²SCAN+rVV10 also tried HSE06's lowest. rev-vdW-DF2 relaxed only r²SCAN+rVV10's lowest, or failing that HSE06's. Each of these three functionals has its own lattice, which is held. Forces were brought under 0.025 eV/Å. The charges from −2 to +2 were tried. The screened hybrid is a single point on HSE06's structure. It is r²SCAN with a share of exact exchange that follows the sheet's calculated screening, from 6% at short range to 100% at long range. Spin–orbit coupling is only in the values that name it, which are single points with any moment along the normal. Each listed charge's lowest state in the main cell was tested by our DFT code's search for lower electronic states. A charged cell is corrected to a lone defect by our own form of the dielectric-slab correction (after Komsa and others, Phys. Rev. X 4, 031044), with r²SCAN+rVV10's static polarisabilities and the far atoms' potentials.", "lab_check_and_known_error": "This kind missed its lab check for levels, sites and ionisation energies, and passed it for the type of doping. The levels were measured by tunnelling in Mo and W dichalcogenides on substrates, while these sheets are free, and are themselves uncertain by 0.1 to 0.35 eV. With spin–orbit shifts added, HSE06's one-electron levels missed 21 measured depths by 0.30 eV on average (14% of the gap, against a mark of 10%), mostly by being shallower, and ordered 87% of clearly different pairs rightly. Its charge transition levels missed 12 by 0.29 eV (15%), the screened hybrid's by 0.27 (14%), and both ordered only 55% rightly. HSE06 had the measured type of doping in 24 of 26 cases, and the site, shape or spin in 10 of 14, some of them measured on thicker crystals, and two hosts' ionisation energies missed by 3% on average. Before doubtful measurements were set aside those were 25 of 29, 10 of 15 and, for three hosts, 6%. No formation energy was checked against a measurement. In r²SCAN+rVV10, and mostly in Mo and W dichalcogenides, a cell about twice as large moved formation energies and levels by 0.02 eV on average (under 1% of the mean energy or gap), though a shallow carrier's can move by 0.2. In that functional VASP repeated 49 formation energies to 0.02 eV on average (0.7% of their mean size), and 99 levels to under 0.01 eV (0.3% of the gap). In 59 cases from across this kind, a search with three times the starts found an HSE06 state that was over 0.1 eV lower (4% of a typical gap) at 10 of 195 charges, by up to 0.85 eV, though at none in a Mo or W dichalcogenide.", "definitions": "A defect counts as named while its guests stay near their sites and no other atom leaves its own by most of a bond. Other defects of the same atoms, such as swaps, weren't searched in full. Charge transition levels are thermodynamic, between the lowest shapes and spins found at each charge, and include the weakly screened energy of charging a sheet in vacuum. Of the band gaps, only the screened hybrid's and G₀W₀'s have that energy too, so a level just beyond another method's edge (a negative depth) can be inside a free sheet's gap. The screened hybrid's depths can be a few tenths of an eV too large, as its gap is mostly wider than G₀W₀'s and lacks spin–orbit coupling. A substrate or a dielectric would narrow the gap, and make donors and acceptors shallower. A carrier spreads over the cell if its mean weight on the outer half of the atoms is over 60% of that on all. A charge that is only such a carrier isn't counted, and a method that doesn't hold a charge has no value for its levels. A defect that is positive at mid-gap acts as a donor, and one that is negative as an acceptor, while a neutral one may still be a deep trap. There two charges are given where a level lies within 0.1 eV, and a neutral defect's spread carrier counts as given up. The screening length is 2π times the in-plane polarisability. One-electron levels are Kohn–Sham eigenvalues above that method's valence band, aligned by the far atoms with no charge correction. They're among the ten bands on either side of the last filled one, less those that spread over the cell. Without spin or spin–orbit coupling each holds two electrons. HSE06's solid reservoirs have r²SCAN+rVV10's cells, which are scaled to its own minimum unless they hold layers, chains or molecules. In a limit that is rich in one of the host's elements, the monolayer sets the other's, and no further compound is considered. A method in which the monolayer is unstable against its elements has no such limits. Heights count from the bent sheet, and nearest atoms are in Å from the defect's middle, with z along the normal. Moments are Hirshfeld's. A small v is a vacancy.", "notes": ["HSE06 suits metals poorly, so its formation energies that rest on metallic Pt are less sure, though the levels don't rest on that. In HSE06, r²SCAN+rVV10 and rev-vdW-DF2 that metal has a cohesion of about 4.9, 6.1 and 5.9 eV an atom.", "In r²SCAN+rVV10 the level to the charge +2 lies well inside the valence band, and isn't listed.", "At the charge +1, r²SCAN+rVV10 didn't hold a further hole at the defect.", "In HSE06 the level to the charge -2 lies well inside the conduction band, and isn't listed."], "host_values": {"lattice_constants_Å": {"HSE06": [3.692], "r²SCAN+rVV10": [3.684], "rev-vdW-DF2": [3.719]}, "bonds_in_HSE06_Å": {"Pt–Se": [2.5]}, "band_gap_eV": {"HSE06": 1.98, "screened hybrid": 2.47, "r²SCAN+rVV10": 1.57, "rev-vdW-DF2": 1.3, "r²SCAN+rVV10 with spin–orbit coupling": 1.4, "G₀W₀ from r²SCAN, on HSE06's structure": 2.35}, "valence_band_from_the_vacuum_eV": {"HSE06": -6.13, "screened hybrid": -6.44, "r²SCAN+rVV10": -5.95, "rev-vdW-DF2": -5.86, "r²SCAN+rVV10 with spin–orbit coupling": -5.75}, "static_screening_length_in_r²SCAN+rVV10_Å": 45.9, "formation_energy_eV_per_formula_unit": {"HSE06": -1.55, "r²SCAN+rVV10": -1.06, "rev-vdW-DF2": -0.88}}, "formation_energy_when_neutral_eV": {"caution": "Some of these results are doubtful; see the notes after them.", "from O₂ gas and solid Se (P3_121)": {"HSE06": 0.38, "r²SCAN+rVV10": -0.38, "rev-vdW-DF2": -0.57}, "on the two limits": "They are lower bounds, since a guest's own compounds with the host's elements may form first, which can raise them by several eV.", "Pt-rich, with O from O₂ gas": {"HSE06": -0.39, "r²SCAN+rVV10": -0.91, "rev-vdW-DF2": -1.01}, "Se-rich, with O from O₂ gas": {"HSE06": 0.38, "r²SCAN+rVV10": -0.38, "rev-vdW-DF2": -0.57}, "notes_on_the_results": {"caution": ["The defect overlaps its images, so this value depends on the cell's size. In r²SCAN+rVV10 it moves by +0.21 eV from Γ to the zone's boundary."]}}, "charge_with_the_Fermi_level_at_mid_gap": {"HSE06": "0", "screened hybrid": "0", "r²SCAN+rVV10": "0", "rev-vdW-DF2": "0"}, "charges_stable_within_the_gap": {"HSE06": [0], "screened hybrid": [0, -1]}, "charge_transition_levels": [{"transition": "(0/-1)", "caution": "Some of these results are doubtful; see the notes after them.", "from_the_vacuum_eV": {"HSE06": -4.1, "screened hybrid": -4.12, "r²SCAN+rVV10": -4.09, "r²SCAN+rVV10 with spin–orbit coupling": -4.07}, "above_the_valence_band_eV": {"HSE06": 2.03, "screened hybrid": 2.32, "r²SCAN+rVV10": 1.86, "r²SCAN+rVV10 with spin–orbit coupling": 1.68}, "below_the_conduction_band_eV": {"HSE06": -0.05, "screened hybrid": 0.15, "r²SCAN+rVV10": -0.28, "r²SCAN+rVV10 with spin–orbit coupling": -0.28}, "notes_on_the_results": {"caution": ["At the charge -1 the same atoms were 1.0 eV lower as another defect, in r²SCAN+rVV10's rough search, though against the neutral state the counted one then gained most of that in the main cell."]}}], "agreement_of_the_methods": "HSE06, r²SCAN+rVV10 and rev-vdW-DF2 disagree on the sign of the formation energy from the elements, and span 0.95 eV, or 167% of the largest. HSE06, screened hybrid, r²SCAN+rVV10 and rev-vdW-DF2 agree on its charge at mid-gap. From the vacuum, the 3 functionals' (0/-1) levels span 0.03 eV, or 2% of HSE06's gap.", "states": [{"charge": 0, "method": "HSE06", "net_spin_μB": 0, "structure": "One O lies 0.55 Å inwards and 0.13 Å sideways from a site of Se, with 3 Pt at 2.12 (×2) and 2.19 Å. One O lies 0.36 Å beyond the sheet's outer plane of atoms, with 1 Se at 1.71 Å and 1 Pt at 2.02 Å. Of the host's atoms, these have drawn apart: Pt–Se from 2.50 to 3.26 Å. The sheet bends by 0.2 Å across the cell.", "Bader_charges_e": ["O -0.89", "O -0.98"], "one_electron_levels_in_the_gap_eV": {"HSE06": [], "r²SCAN+rVV10 with spin–orbit coupling": []}, "nearest_atoms": ["O -1.34 -0.19 0.71", "O 1.34 0.19 1.70", "Se 2.88 -0.56 1.61", "Pt 0.39 0.83 0.04", "Pt -3.00 0.79 -0.19", "Pt -1.22 -2.23 -0.06", "Se 0.45 2.97 1.32", "Se -3.07 -1.33 -1.47", "Se 0.71 -1.25 -1.28", "Se -1.18 1.92 -1.49", "Pt 2.53 -2.38 0.04", "Se 2.37 1.79 -1.05", "Pt 4.32 0.78 0.14", "Se -4.82 -0.22 1.19", "Se -3.04 2.90 1.17", "Se 0.60 -3.33 1.31", "Se -3.05 -3.32 1.26"], "next_states_found": [{"higher_by_eV": {"HSE06": 0.19}, "net_spin_μB": 0, "structure": "One O lies 0.58 Å beyond the sheet's outer plane of atoms, with 1 Se at 1.71 Å and 1 Pt at 2.03 Å. One O lies 0.75 Å inwards and 0.08 Å sideways from a site of Se, with 3 Pt at 2.17 (×2) and 2.19 Å. Of the host's atoms, these have drawn apart: Pt–Se from 2.50 to 3.19 Å. The sheet bends by 0.2 Å across the cell."}]}, {"charge": -1, "method": "HSE06", "net_spin_μB": 1, "structure": "One O lies 0.42 Å inwards and 0.42 Å sideways from a site of Se, with 2 Pt at 2.05 Å. From it, that site's other neighbours are 1 Pt at 2.68 Å. One O lies 0.38 Å beyond the sheet's outer plane of atoms, with 1 Se at 1.71 Å and 1 Pt at 2.03 Å. Of the host's atoms, these have drawn apart: Pt–Se from 2.50 to 3.26 Å. The sheet bends by 0.2 Å across the cell.", "largest_moments_μB": ["Pt 0.43", "Se 0.30", "O 0.08"], "Bader_charges_e": ["O -0.87", "O -0.99"], "one_electron_levels_in_the_gap_eV": {"HSE06": ["0.92: up, filled, 54% on Se, 37% on Pt, 9% on O", "0.18: down, filled, 49% on Se, 32% on O, 19% on Pt"], "r²SCAN+rVV10 with spin–orbit coupling": ["0.14: filled", "1.08: filled"]}, "charge_correction_eV": 0.77, "nearest_atoms": ["O -1.35 -0.04 0.89", "O 1.35 0.04 1.76", "Se 2.87 -0.74 1.65", "Pt 0.39 0.71 0.10", "Pt -2.97 0.67 -0.13", "Pt -1.19 -2.56 0.00", "Se -1.17 1.77 -1.44", "Se 0.47 2.85 1.35", "Se -2.98 -1.50 -1.32", "Se 0.65 -1.42 -1.15", "Se -3.03 2.78 1.20", "Pt 2.52 -2.58 0.08", "Se 2.41 1.59 -1.03", "Pt 4.34 0.58 0.18", "Se -4.78 -0.41 1.23", "Se -3.02 -3.62 1.27", "Se 0.62 -3.64 1.32"], "next_states_found": [{"higher_by_eV": {"HSE06": 1.35}, "net_spin_μB": 1, "structure": "One O lies 0.47 Å sideways from a site of Se, with 1 O at 1.27 Å and 1 Pt at 2.10 Å. From it, that site's other neighbours are 2 Pt at 2.80 Å. One O lies 1.28 Å outwards and 0.71 Å sideways from a site of Se, with 1 O at 1.27 Å. Its moments are opposed (a broken-symmetry state), so this isn't a true gap between multiplets."}]}], "lowest_neutral_shapes_of_the_search": [{"method": "r²SCAN+rVV10, roughly, in the small cell", "above_the_lowest_eV": 0.0, "net_spin_μB": 0, "structure": "One O lies 0.54 Å inwards and 0.14 Å sideways from a site of Se, with 3 Pt at 2.13 (×2) and 2.20 Å. One O lies 0.39 Å beyond the sheet's outer plane of atoms, with 1 Se at 1.73 Å and 1 Pt at 2.03 Å. Of the host's atoms, these have drawn apart: Pt–Se from 2.51 to 3.26 Å."}, {"method": "r²SCAN+rVV10, roughly, in the small cell", "above_the_lowest_eV": 0.26, "net_spin_μB": 0, "structure": "One O lies 0.58 Å beyond the sheet's outer plane of atoms, with 1 Se at 1.72 Å and 1 Pt at 2.05 Å. One O lies 0.71 Å inwards and 0.10 Å sideways from a site of Se, with 3 Pt at 2.17, 2.19 and 2.21 Å. Of the host's atoms, these have drawn apart: Pt–Se from 2.51 to 3.20 Å."}, {"method": "r²SCAN+rVV10, roughly, in the small cell", "above_the_lowest_eV": 0.47, "net_spin_μB": 0, "structure": "One O lies 0.30 Å inwards and 0.54 Å sideways from a site of Se, with 1 O at 1.39 Å and 2 Pt at 2.15 Å. From it, that site's other neighbours are 1 Pt at 2.88 Å. One O lies 0.18 Å outwards and 0.76 Å sideways from a site of Se, with 1 O at 1.39 Å and 1 Pt at 2.03 Å."}, {"method": "r²SCAN+rVV10, roughly, in the small cell", "above_the_lowest_eV": 0.63, "net_spin_μB": 0, "structure": "One O lies 0.55 Å inwards from a site of Se, with 3 Pt at 2.17 (×2) and 2.19 Å. One O lies 1.54 Å beyond the sheet's outer plane of atoms, in line with a site of Se along the normal, with 1 Se at 1.64 Å."}], "run_times": ["r²SCAN+rVV10 single point in our DFT code (36 atoms): 16 s on 4 vCPUs (AMD EPYC).", "r²SCAN+rVV10 rough relaxations of the search, up to eight in turn, in our DFT code, 19 runs (37 atoms): 76 to 1,191 s each on 4 vCPUs (AMD EPYC, Intel Xeon).", "relaxations with a learned potential, and not DFT (37 atoms): 10 s on one shared H100.", "relaxations with the learned potential PET-MAD, and not DFT (37 atoms): 106 s on 16 vCPUs (AMD EPYC).", "r²SCAN+rVV10 single point in our DFT code, 5 runs (75 to 76 atoms): 33 to 166 s each on 16 vCPUs (AMD EPYC, Intel Xeon).", "r²SCAN+rVV10 relaxation in our DFT code, 17 runs (76 atoms): 66 to 314 s each on 16 vCPUs (AMD EPYC, Intel Xeon).", "HSE06 single point in our DFT code (75 atoms): 195 s on 16 vCPUs (AMD EPYC).", "HSE06 relaxation in our DFT code, 6 runs (76 atoms): 11 to 32 s each on one H200.", "HSE06 relaxation in our DFT code, 4 runs (76 atoms): 344 to 487 s each on 16 vCPUs (AMD EPYC, Intel Xeon).", "HSE06 search for a lower electronic state in our DFT code, 2 runs (76 atoms): 34 to 44 s each on one H200.", "r²SCAN+rVV10 search for a lower electronic state in our DFT code, 3 runs (76 atoms): 263 to 812 s each on 16 vCPUs (AMD EPYC, Intel Xeon).", "screened hybrid single point in our DFT code (75 atoms): 23 s on one H200.", "screened hybrid single point with a search for a lower electronic state in our DFT code, 2 runs (76 atoms): 41 to 91 s each on one H200.", "rev-vdW-DF2 single point in our DFT code (75 atoms): 33 s on 16 vCPUs (AMD EPYC).", "rev-vdW-DF2 relaxation with a search for a lower electronic state in our DFT code, 3 runs (76 atoms): 73 to 235 s each on 16 vCPUs (AMD EPYC, Intel Xeon).", "r²SCAN+rVV10 spin–orbit single point in our DFT code (75 atoms): 12 s on one H100.", "r²SCAN+rVV10 spin–orbit single point with a search for a lower electronic state in our DFT code, 2 runs (76 atoms): 18 to 30 s each on one H200.", "HSE06 search for a lower electronic state in our DFT code (76 atoms): 2,479 s on 32 vCPUs (Intel Xeon).", "screened hybrid single point with a search for a lower electronic state in our DFT code (76 atoms): 1,357 s on 32 vCPUs (Intel Xeon).", "r²SCAN+rVV10 spin–orbit single point with a search for a lower electronic state in our DFT code (76 atoms): 246 s on 32 vCPUs (Intel Xeon)."]}